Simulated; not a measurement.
{"formula": "Fe6GaAl5", "space_group": "Cmmm", "property": "orbital make-up of the electronic states", "method": {"name": "r²SCAN, with Löwdin's projections of the states", "program": "our DFT code", "known_error": "In our tests on 61 crystals, our DFT code and VASP agreed within 0.05 eV on a centre and 1 point on a share nine times in ten, but another choice of orbitals often changes a share by 10 to 60% of itself, and typically moves a centre by 0.1 eV, or by 0.3 for an early metal's d and 0.7 for a metal's p."}, "notes": ["Our DFT code projects the states on free atoms' orbitals, made orthogonal by Löwdin's method, and our own script averages over energy, so counts and shares are approximate.", "A shell's centre is the mean energy of the middle 80% of its filled states, over all its element's atoms, and its marks are the means around their 10% and 90% points. Its count includes its share of the bonds, so a formally empty shell has one too.", "Energies are from the Fermi level, and states are counted down to −12 eV, or −17 for Ga 4s, Ga 4p and Al 3p. A shell may have gaps between its marks, so its centre is a mean and needn't be a level. Weight in a distant band can pull a mark far out, and the centre too.", "Densities of states are of both spins, and are converged to about 5%, except beside narrow peaks and in dips. Those at the Fermi level are averaged over about 0.1 eV, so beside a steep edge they take in its tail.", "The rest of the states lies in shells that aren't named, such as most elements' outer s, or in no orbital, as between the atoms. Most metals' empty p shells aren't projected on, so their neighbours' counts and shares take in part of that weight.", "The remaining notes are on the crystal's structure and ground state.", "r²SCAN can give a metal moments that are too large, or that the real one lacks, and can choose the wrong order."], "caution": "The crystal's structure or ground state is in some doubt; see the notes after the results.", "structure": {"cell": {"a": 3.703, "b": 11.1, "c": 7.463}, "sites": [["Fe", "4k", 0, 0, 0.2507], ["Fe", "8n", 0, 0.3328, 0.2502], ["Ga", "2b", 0.5, 0, 0], ["Al", "2c", 0.5, 0, 0.5], ["Al", "4i", 0, 0.1657, 0], ["Al", "4j", 0, 0.1664, 0.5]], "relaxed_in": "r²SCAN", "starting_structure": "a calculated one from the Alexandria database"}, "values": {"filled_shells": {"Fe 3d": {"electrons_per_atom": 6.8, "centre_eV": -2.83, "lower_mark_eV": -4.7, "upper_mark_eV": -1.0}, "Ga 4s": {"electrons_per_atom": 1.1, "centre_eV": -7.89, "lower_mark_eV": -10.8, "upper_mark_eV": -3.6}, "Ga 4p": {"electrons_per_atom": 2.6, "centre_eV": -4.35, "lower_mark_eV": -8.3, "upper_mark_eV": -1.2}, "Al 3p": {"electrons_per_atom": 2.5, "centre_eV": -4.32, "lower_mark_eV": -8.5, "upper_mark_eV": -1.2}}, "states_at_the_fermi_level_per_eV_per_atom": 0.22, "mean_states_per_eV_per_atom_in_ranges_from_the_fermi_level": {"−1.5 to 0 eV": 0.54, "−0.3 to 0 eV": 0.29, "0 to 0.3 eV": 0.2, "0 to 1.5 eV": 0.76}, "shares_at_the_fermi_level_percent": {"Fe 3d": 73, "Al 3p": 14, "Ga 4p": 3, "the rest": 9}, "states_at_the_fermi_level_per_eV_per_atom_of_its_element": {"Fe 3d": 0.32, "Ga 4s": 0.006, "Ga 4p": 0.089, "Al 3p": 0.073}}, "ground_state": {"method": "r²SCAN", "program": "our DFT code", "energy_above_hull_meV_per_atom": 0, "magnetic_order": "antiferromagnetic"}, "notes_on_the_results": {"notes": ["Within 1.5 eV of the Fermi level the density of states, per eV and atom and averaged over about 0.1 eV, is highest (1.32) at +1.15 eV. Within 1.5 eV of the Fermi level it is lowest (0.17) at +0.10 eV.", "The remaining notes are on the crystal's structure and ground state.", "The crystal's relaxation moved far from the starting structure."]}, "run_times": {"this_property": ["Our DFT code, r²SCAN single point with density of states (12 atoms, 500 k-points, 3,249-point k-mesh for the density of states, spin-polarised): 2.0 min on 16 vCPUs (AMD EPYC)."]}}